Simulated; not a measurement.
{"step": "O–H → H on another O, sought towards the channel's middle, in a cell of charge +1", "site": "one of the stack's own O atoms", "place": "0.8 Å into the amorphous Al₂O₃ from interface 2, ZnO(11-20) over amorphous Al₂O₃", "stack": "amorphous Al₂O₃ on ZnO(11-20)", "series": ["a proton's hop in amorphous Al₂O₃, towards the channel's middle, in a stack of amorphous Al₂O₃ on ZnO(11-20), by its depth at interface 2, ZnO(11-20) over amorphous Al₂O₃"], "model": "The clean cell has 253 atoms and is 11.2 × 10.4 Å in the plane. It repeats 13 Å of ZnO and 12 Å of amorphous Al₂O₃, with no vacuum. The periodic stack has 13 Å of ZnO(11-20), at its own lattice, and 12 Å of amorphous Al₂O₃, with two abrupt interfaces and no hydrogen. The glass was melted and quenched between the crystal's faces, with springs to keep the crystal whole, on the learned potential NEP89, and then annealed on the learned potential PET-MAD, while a restraint kept the layers from polarising along the normal. This one was chosen from 8 that r²SCAN relaxed, by their energies, gaps, built-in fields and odd coordinations. r²SCAN aged it by keeping whichever of 210 local disturbances lowered it without ordering the glass further, and relaxed its atoms and its period. One that lowered it by 0.3 eV, at rough settings, wasn't kept. It is one model of many possible local structures. The disorder of so small a cell leaves a built-in field of about 0.7 V/nm in the film, in HSE06, which shifts its levels with depth.", "method": "Plane-wave PAW DFT in our DFT code, with waves that fade out about a cutoff of 510 eV and end at 561, the one k-point (¼, ¼, ¼) and 0.01 eV of Gaussian smearing. A model of springs sketched routes for this step, with its possible partners and the sides from which they meet. A learned potential followed those, and proposed 3 routes. The meta-GGA r²SCAN took a single point at each one's top, and relaxed the ends of the lowest 2, with all atoms free in a fixed lattice. It ran a climbing-image nudged elastic band of five inner images on 2 of them, and the one with about the lowest top is given, with a preference for the named bonds and for low ends. The screened hybrid HSE06 then relaxed that route's ends and band again. The values in the double range-separated hybrid HISS are single points on HSE06's structures. A charge's periodic images are removed by this study's own solution of Komsa and Pasquarello's model for layered dielectrics. A band edge is the bulk's in the same functional, lined up by the potential in its layer. Every functional's start, top and end were solved with a search for lower electronic states. This is one step at one site of one model, and another mechanism can be lower. The energies have no vibrations, tunnelling or temperature.", "known_errors": "Against 10 measured activation energies of H₂'s reaction with dangling bonds and of the H's loss, with zero-point terms, HSE06 was 0.35 eV off on average (16% of their size). That missed our marks, but beat predicting no change between like cases. The others' mean misses were: HISS 0.36 eV (17%), r²SCAN 0.39 eV (18%). At the Si and Ge of a channel, its barriers counted from H₂ in the gas were on average 0.33 eV too low (21%), and its energies to free an H atom 0.48 eV too high (18%). Some of the measured barriers count from H₂ dissolved in the oxide, which could move that first error by 0.1 eV (6%) either way. Those are all in Si, SiGe, SiC or SiO₂, and no other material's, passivant's or step's energy was checked. In 162 cases drawn at random, a wider search from another seed found a top over 0.1 eV lower in r²SCAN for 11, by up to 1.05 eV (65% of its barrier). In 124 cases, VASP's r²SCAN barrier on the same structures differed by 0.01 eV on average (0.9%).", "notes": ["In r²SCAN another route's end, with the products placed otherwise, lies 0.12 eV under this one's, so the barrier from there is that much higher.", "The two paths differ in whether Zn3–O112, Zn3–O202, Al147–O231 and Al153–O190 change, so some of the functionals' spread may come from that."], "conventions": "The reaction energy is the end's less the start's. Each is this route's own local minimum, with the reactants or the products side by side, and their lowest form can lie well under it. Atoms keep their numbers in the clean stack, but for added ones and the site's own H, which follow those, and z runs across the layers. Each near atom is given in one periodic image, so a bond may cross the cell's edge. An IAO charge is an atom's charge in our DFT code's intrinsic atomic orbitals. This thin cell's gap is wider than the bulk's, so it can hold a carrier on atoms that it would leave in a thick layer.", "bonds_in_HSE06": {"broken": ["Zn3–O112", "Zn3–O208", "Al141–O231", "O225–H254"], "formed": ["Zn3–O202", "Zn3–O225", "Al147–O231", "Al153–O190", "Al153–O231", "O228–H254"]}, "barrier_eV": {"HSE06": 1.21, "HISS": 1.36, "r²SCAN": 1.12}, "reverse_barrier_eV": {"HSE06": 0.96, "HISS": 1.07, "r²SCAN": 1.0}, "reaction_energy_eV": {"HSE06": 0.25, "HISS": 0.29, "r²SCAN": 0.12}, "agreement_of_the_functionals": {"spread_of_the_barrier": "0.24 eV, or 20% of HSE06's barrier", "all_give_the_reaction_energy_one_sign": true}, "paths": {"HSE06": {"distance_along_it_angstrom": [0.0, 0.89, 1.92, 2.85, 3.77, 5.02, 6.27], "uncorrected_energy_eV": [0.0, 0.07, 0.38, 0.78, 1.2, 0.36, 0.23], "lengths_angstrom": {"Zn3–O112": [1.97, 1.97, 1.98, 1.99, 2.03, 2.11, 3.09], "Zn3–O202": [3.92, 3.86, 3.79, 3.76, 3.58, 3.2, 2.3], "Zn3–O208": [2.1, 2.11, 2.13, 2.14, 2.27, 2.77, 3.4], "Zn3–O225": [2.99, 2.96, 2.99, 3.09, 2.7, 2.26, 1.99], "Al141–O231": [1.87, 1.93, 2.81, 2.98, 3.0, 3.04, 3.11], "Al147–O231": [2.6, 2.26, 2.01, 2.05, 2.06, 2.05, 1.92], "Al153–O190": [2.9, 2.23, 2.09, 2.11, 2.11, 2.1, 2.06], "Al153–O231": [3.13, 2.99, 2.25, 2.1, 2.07, 2.02, 2.0], "O225–H254": [0.99, 0.99, 0.98, 0.96, 1.19, 2.2, 2.41], "O228–H254": [2.77, 2.77, 2.8, 2.14, 1.25, 0.96, 0.97]}}, "r²SCAN": {"distance_along_it_angstrom": [0.0, 0.93, 1.86, 2.81, 3.46, 4.1, 4.75], "uncorrected_energy_eV": [0.0, 0.28, 0.65, 1.13, 0.63, 0.28, 0.12], "lengths_angstrom": {"Zn3–O208": [2.12, 2.14, 2.15, 2.29, 2.44, 2.77, 3.02], "Zn3–O225": [2.96, 2.99, 3.09, 2.7, 2.67, 2.29, 2.07], "Al141–O231": [1.94, 2.74, 2.98, 3.0, 3.01, 3.04, 3.06], "Al153–O231": [2.98, 2.33, 2.1, 2.07, 2.05, 2.03, 2.0], "O225–H254": [1.0, 0.98, 0.97, 1.21, 1.86, 2.23, 2.53], "O228–H254": [2.75, 2.78, 2.19, 1.26, 0.98, 0.97, 0.98]}}}, "hydrogen's_vibrations_in_r²SCAN": {"moving_atoms_with_all_others_held": ["H254"], "harmonic_modes_per_cm": {"start": [1025, 1118, 2966], "top": ["1091i", 1092, 1839], "end": [873, 995, 3385]}, "zero_point_energy_to_add_eV": {"barrier": {"H": -0.135, "D": -0.096}, "reverse_barrier": {"H": -0.144, "D": -0.102}, "reaction_energy": {"H": 0.009, "D": 0.006}}}, "rates": {"about": "Estimates as (kT/h) exp(−barrier/kT), with any zero-point term above, and with no entropy or tunnelling. They are for atoms that already lie as at that end, so the supply of a reactant isn't in them. A barrier under 0.15 eV has none, nor has a path with no top between its ends, or an end that is held or that lies over a dip. The isotope ratio is from the harmonic partition functions of the modes above. An error of 0.1 eV is a factor of 18 at 125 °C, and of 6 at 400 °C.", "forward at 125 °C": {"log10_per_second": {"HSE06": -0.7, "HISS": -2.6, "r²SCAN": 0.5}, "spread_in_decades": 3.1, "rate_over_that_with_D_for_every_moving_H": 3.3}, "forward at 400 °C": {"log10_per_second": {"HSE06": 5.1, "HISS": 4.0, "r²SCAN": 5.8}, "spread_in_decades": 1.8, "rate_over_that_with_D_for_every_moving_H": 2.1}, "reverse at 125 °C": {"log10_per_second": {"HSE06": 2.6, "HISS": 1.2, "r²SCAN": 2.1}, "spread_in_decades": 1.4, "rate_over_that_with_D_for_every_moving_H": 3.7}, "reverse at 400 °C": {"log10_per_second": {"HSE06": 7.0, "HISS": 6.2, "r²SCAN": 6.7}, "spread_in_decades": 0.8, "rate_over_that_with_D_for_every_moving_H": 2.3}}, "electrons_in_HSE06": {"gap of ZnO, eV": 2.52, "start": {"iao_charges": {"H254": 0.38, "O225": -0.8, "O228": -1.2}}, "top": {"iao_charges": {"H254": 0.34, "O225": -0.9, "O228": -1.09}}, "end": {"iao_charges": {"H254": 0.37, "O225": -1.01, "O228": -0.94}}}, "ends_in_HSE06": {"start": [{"atom": "H254", "bonds_angstrom": {"O225": 0.988}}, {"atom": "O225", "bonds_angstrom": {"H254": 0.988, "Al169": 1.807, "Al161": 1.983}, "bond_angles_degrees": [113.4, 119.0, 123.0]}, {"atom": "O228", "bonds_angstrom": {"Al161": 1.769, "Zn5": 1.959, "Zn15": 1.959}, "bond_angles_degrees": [106.2, 116.1, 136.1]}], "end": [{"atom": "H254", "bonds_angstrom": {"O228": 0.97}}, {"atom": "O225", "bonds_angstrom": {"Al169": 1.768, "Al161": 1.885, "Zn3": 1.989}, "bond_angles_degrees": [96.7, 122.0, 136.1]}, {"atom": "O228", "bonds_angstrom": {"H254": 0.97, "Al161": 1.855, "Zn15": 2.144, "Zn5": 2.197}, "bond_angles_degrees": [86.5, 87.9, 110.0, 112.0, 113.6, 131.6]}]}, "near_atoms_in_HSE06_angstrom": {"start": {"H254": [0.05, 1.0, -1.25], "O225": [-0.78, 0.47, -1.19], "O228": [0.68, -1.09, 0.46], "Al161": [-0.47, -1.46, -0.83], "Zn3": [1.02, 1.75, 0.81], "O112": [-0.02, 1.02, 2.32], "Zn15": [-0.05, -1.01, 2.27], "Al169": [-2.32, 1.31, -0.77], "Zn5": [2.63, -1.1, 0.66], "O208": [2.94, 0.89, 0.74], "O126": [1.55, 2.05, -1.13], "O124": [-2.32, -1.72, -0.79], "O213": [-0.27, -2.0, -2.57], "O193": [-2.89, 0.92, 0.87], "O182": [-0.45, -3.3, -0.51], "Al141": [3.31, 1.62, -0.87], "O192": [-2.26, 3.07, -0.85], "O247": [-3.52, 0.47, -1.7], "O202": [-0.23, 3.12, -2.64], "O197": [3.46, -2.09, -0.88], "Al163": [-0.05, 1.91, -3.95], "Zn4": [0.71, -4.54, 0.55], "Al147": [1.38, 3.62, -1.94], "O190": [1.19, -5.11, -1.43], "Al153": [3.68, -3.84, -0.68], "O231": [3.61, 3.45, -0.63]}, "top, those over 0.1 Å from the start": {"H254": [0.0, 0.0, 0.0], "O225": [-0.8, 0.39, -0.79], "O228": [0.56, -1.02, 0.46], "Al161": [-0.6, -1.52, -0.84], "Zn3": [0.92, 1.86, 0.67], "O112": [-0.07, 1.08, 2.25], "Zn15": [-0.13, -0.96, 2.35], "Al169": [-2.34, 1.27, -0.66], "Zn5": [2.61, -1.32, 0.65], "O208": [2.85, 0.67, 0.74], "O126": [1.86, 2.21, -1.06], "O124": [-2.39, -1.79, -0.77], "O193": [-3.06, 0.96, 0.94], "Al141": [3.25, 1.18, -0.91], "O247": [-3.59, 0.44, -1.59], "O202": [-0.01, 3.22, -2.51], "O197": [3.26, -2.32, -0.9], "Al163": [0.08, 1.98, -3.82], "Zn4": [0.68, -4.42, 0.66], "Al147": [1.74, 3.79, -1.82], "O190": [1.51, -4.83, -1.46], "Al153": [3.4, -4.18, -0.78], "O231": [3.46, 4.17, -0.75]}, "end, those over 0.1 Å from the start": {"H254": [0.85, -0.13, 0.72], "O225": [-0.83, 0.57, -0.86], "O228": [0.66, -1.07, 0.59], "Al161": [-0.55, -1.29, -0.8], "Zn3": [0.21, 2.19, -0.36], "O112": [-0.23, 0.9, 2.41], "Zn15": [-0.25, -1.03, 2.53], "Al169": [-2.44, 1.29, -0.68], "Zn5": [2.82, -1.44, 0.7], "O208": [2.97, 0.5, 0.68], "O126": [1.99, 2.27, -1.15], "O213": [-0.26, -1.86, -2.51], "O193": [-3.13, 0.95, 0.92], "O182": [-0.39, -3.16, -0.46], "Al141": [3.25, 1.13, -0.91], "O247": [-3.65, 0.46, -1.62], "O202": [-0.02, 3.17, -2.42], "O197": [3.28, -2.35, -0.91], "Al163": [0.09, 2.01, -3.81], "Zn4": [0.66, -4.36, 0.67], "Al147": [1.91, 3.89, -1.85], "O190": [1.56, -4.75, -1.49], "Al153": [3.41, -4.19, -0.77], "O231": [3.48, 4.23, -0.79]}}, "other_routes_in_r²SCAN": ["Its top lies 0.00 eV over the given one's."], "run_times": ["r²SCAN relaxation in our DFT code (253 atoms): 73 s on 16 vCPUs (AMD EPYC).", "r²SCAN single point with a search for lower states in our DFT code, 4 runs (253 to 254 atoms): 106 to 243 s each on 16 vCPUs (AMD EPYC).", "sketches of the reaction's routes from a model of springs: 5 s on 2 vCPUs (AMD EPYC).", "searches for saddles and their ends with a learned potential, and not DFT (254 atoms): 17 s on one shared H100.", "r²SCAN single point in our DFT code, 3 runs (254 atoms): 63 to 107 s each on 16 vCPUs (AMD EPYC 9755, Intel Xeon 6975P-C, Intel Xeon Platinum 8259CL).", "r²SCAN relaxation of a reaction's end in our DFT code, 4 runs (254 atoms): 103 to 128 s each on 16 vCPUs (AMD EPYC, AMD EPYC 9755, Intel Xeon, Intel Xeon 6975P-C).", "r²SCAN elastic band in our DFT code, 2 runs (254 atoms): 637 to 1,022 s each on 16 vCPUs (Intel Xeon).", "HSE06 relaxation in our DFT code (253 atoms): 286 s on 16 vCPUs (AMD EPYC).", "HSE06 single point with a search for lower states in our DFT code (253 atoms): 45 s on one H200.", "HSE06 relaxation of a reaction's end in our DFT code, 2 runs (254 atoms): 601 to 613 s each on 16 vCPUs (Intel Xeon).", "HSE06 elastic band in our DFT code (254 atoms): 1,827 s on 32 vCPUs (Intel Xeon).", "HSE06 single point with a search for lower states in our DFT code, 3 runs (254 atoms): 535 to 1,226 s each on 32 vCPUs (AMD EPYC, Intel Xeon).", "HISS single point with a search for lower states in our DFT code, 3 runs (254 atoms): 787 to 1,692 s each on 32 vCPUs (AMD EPYC, Intel Xeon).", "HISS single point with a search for lower states in our DFT code (253 atoms): 56 s on one H200.", "r²SCAN displacements of hydrogen in our DFT code, 3 runs (254 atoms): 194 to 295 s each on 16 vCPUs (Intel Xeon, Intel Xeon 6975P-C)."]}